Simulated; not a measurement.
{"formula": "BaSrGe", "space_group": "P4/nmm", "property": "effective masses", "method": {"name": "r²SCAN without spin–orbit coupling or phonons, as the bare bands' conductivity masses, averaged over each edge's carriers at 300 K", "program": "The DFT code and BoltzTraP2 26.3.1", "known_error": "Our tests don't cover masses that fail their checks, or that are from a gap under 0.1 eV."}, "notes": ["Carrier masses, by BoltzTraP2 on the DFT code's bands in r²SCAN without spin–orbit coupling, whose gap is 0.10 eV. They are averaged over the carriers in all of a band edge's valleys at 300 K, with one relaxation time. The figures in these notes are only a guide, and aren't given as values."], "caution": "Some of these results are doubtful; see the notes after them.", "structure": {"origin_choice": 2, "cell": {"a": 5.279, "c": 8.106}, "sites": [["Ba", "2c", 0.25, 0.25, 0.3736], ["Sr", "2a", 0.75, 0.25, 0], ["Ge", "2c", 0.25, 0.25, 0.7723]], "relaxed_in": "r²SCAN", "starting_structure": "a calculated one, made by putting other elements into a structure from the Materials Project or the Crystallography Open Database and relaxing it with the learned potential PET-OMat"}, "values": {"electron_mass_mₑ": null, "hole_mass_mₑ": null}, "ground_state": {"method": "r²SCAN", "program": "dft", "energy_above_hull_meV_per_atom": 35, "magnetic_order": "none"}, "notes_on_the_results": {"notes": ["Electrons, whose edge lies at Γ: 0.079 mₑ in the ab plane and 1.39 along c, with a harmonic mean of 0.11. Their density-of-states mass, with all bands and valleys, is 0.16 mₑ. At the edge's own wavevector, the next band lies 0.67 eV higher. Among the states within 0.1 eV of the edge, that vertical distance falls to about 0.57 eV.", "Holes, whose edge lies at Γ: 0.38 mₑ in the ab plane and 1.19 along c, with a harmonic mean of 0.49. Their density-of-states mass, with all bands and valleys, is 0.87 mₑ. Two bands meet at the edge, to within 5 meV.", "With a gap under 0.1 eV the masses are unsure, since a slight error in the levels could close it, or change a light mass greatly.", "The remaining notes are on the crystal's structure and ground state.", "The crystal lies 35 meV per atom above another structure of this formula, one built by analogy with a form of BaCaGe, in space group Pnma.", "In r²SCAN, a gap as narrow as this crystal's is often half the real one, or less."]}, "run_times": {"this_property": ["r²SCAN single point with band energies, 4 runs (6 atoms, 192 k-points): from 13 s (bands at 39 k-points) to 20 s (bands at 104 k-points) on 4 vCPUs (AMD EPYC), summing to 66 s.", "r²SCAN single point with band energies, 2 runs (6 atoms, 192 k-points, bands at 320 k-points): 9 to 10 s each on 16 vCPUs (AMD EPYC).", "BoltzTraP2, band interpolation and Boltzmann transport (6 atoms, 3 bands, 293 irreducible k-points): 7 s on 4 vCPUs (Intel Xeon).", "Together these used 9.9 vCPU-minutes."]}}